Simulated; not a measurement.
{"title": "Diffusion of Mn through Pd₂Si, by Pd vacancies", "series": ["Guests in Pd₂Si, on the Pd site", "Mn in silicides, on a metal's site"], "method": "Plane-wave PAW DFT in our DFT code, in a neutral periodic cell of the ideal crystal, of fixed size, at 0 K, with no zero-point energy or spin–orbit coupling. The learned potential PET-OMat-S 1.0 proposed starting structures, and gives none of the values. r²SCAN relaxed them with quicker settings: a 2×2×2 k-mesh, a smearing of 0.2 eV, coarser grids, larger cores for a host's late metals, and plane waves that fade out around 390 eV. r²SCAN's energies are single points at those structures, on a 6×6×5 mesh (interpolated from a coarser one) with that cutoff at 510 eV and a search for lower electronic and magnetic states, and are extrapolated from a smearing of 0.1 eV to none. PBEsol, RPBE and optB86b-vdW gave single points on the coarse mesh, with spin only where r²SCAN has moments and with those structures stretched to each one's own lattice, and take r²SCAN's correction for the mesh.", "search": "The potential found 23 forms and tried 88 paths between them. r²SCAN then made 19 relaxations, screened the saddles that could matter by single points, and made 18 climbing-image elastic bands, from bent starts. No saddle's vibrations were calculated. The search allows one vacancy, within 5.1 Å of the guest, and at most one host atom on a wrong site, so it leaves out clusters of vacancies. This is diffusion through the perfect lattice, while in a real film grain boundaries are often much faster.", "definitions": "The migration barrier is the highest saddle of the lowest path found on which the guest can travel without end, over the defect's lowest form. The pair has to travel as a whole, so the vacancy must also get round the guest, or leave it and come back. A binding energy is positive where the two attract. The activation energies are the highest saddle over the lone guest on its site, with and without the cost of making the vacancy, and hold at low temperature while few guests are paired. But where a vacancy costs less than the binding energy, most guests on these sites are paired in equilibrium, so the one with equilibrium vacancies counts from the pair, and equals the migration barrier. Clusters aren't allowed for. A guest that prefers another sort of site has to pay that difference too. A removed host atom goes to a reservoir at either of two limits. Each is where the host meets that pure element (face-centred cubic Pd; diamond-cubic Si) or, if that comes first, where the other element's vacancies cost nothing. Each method has its own limits, which are named as in r²SCAN. These are outer bounds, which ignore antisites, the host's other compounds and any that the guest would form. A relaxation volume is by how much the defect would swell the crystal at a fixed shape (which the bulk modulus also assumes), and directions are on the conventional cell's three axes.", "known_errors": "Against measurements, the main method's activation energies with equilibrium vacancies, taken at a pure element's chemical potential or midway between the two and not at these records' narrower limits, were 51% off on average (2.25 eV, and at worst 101% too high, for Mo in MoSi₂) for 10 cases in TiC, ZrC, NbC, NiAl, MoSi₂, TiSi₂, CoSi₂ and TiN, and 9 were too high. That misses our mark for the values. The other functionals erred alike. The cell's size and the search's limits explain a part. The rest, which wasn't tested, is probably that real samples are off stoichiometry, and diffuse by clusters of defects or along boundaries. So diffusion in a real film may be many decades faster. The barrier wasn't checked apart from the other terms. In tests, a final mesh 1.6 times as dense moved 9 barriers by 0.01 eV on average (0.4% of their size, and 0.03 eV at most), and 21 vacancies' formation energies by 0.03 eV on average (1.4% of their size, and 0.13 eV at most). Cells of twice the size moved 14 barriers by 0.09 eV on average (3.0% of their size, and 0.39 eV at most), and 12 vacancies' formation energies by 0.07 eV on average (2.3% of their size, and 0.29 eV at most). VASP in our DFT code's place moved 7 barriers by 0.01 eV on average (0.3% of their size, and 0.02 eV at most), and 4 vacancies' formation energies by 0.01 eV on average (0.3% of their size, and 0.02 eV at most). The search can miss a lower path or form. Of 53 routes that a test searched again, twice as hard and with other potentials, 4 ended with a saddle or a resting form over 0.1 eV lower, and 2 with one that much higher, by up to 23% of the barrier. Binding energies are less sure in proportion. The denser mesh moved 7 of them by 0.03 eV on average (9% of their size, and 0.06 eV at most), and the larger cells moved 10 by 0.04 eV (10%, and 0.14 eV at most).", "host": {"name": "Pd₂Si", "structure": "Fe₂P type", "space_group": "P-62m (189)", "r²SCAN lattice constants, Å": [6.468, 6.468, 3.505], "r²SCAN bulk modulus, GPa": 194, "supercell": "108 sites, at least 11.2 Å from their images", "formation energy, eV per atom": {"r²SCAN": -0.69, "PBEsol": -0.76, "RPBE": -0.66, "optB86b-vdW": -0.67}, "r²SCAN mean Bader charges, e": {"Pd": -0.38, "Si": 0.77}, "r²SCAN chemical potentials, in eV from the pure elements'": {"Pd-rich": {"Pd": 0.0, "Si": -2.08}, "Si-rich": {"Pd": -1.04, "Si": 0.0}}}, "values": {"migration barrier, eV": {"r²SCAN": 1.13, "PBEsol": 1.37, "RPBE": 0.99, "optB86b-vdW": 1.25}, "vacancy's formation energy, eV": {"against pure Pd": {"r²SCAN": 1.57, "PBEsol": 1.71, "RPBE": 1.44, "optB86b-vdW": 1.64}, "Pd-rich": {"r²SCAN": 1.57, "PBEsol": 1.71, "RPBE": 1.44, "optB86b-vdW": 1.64}, "Si-rich": {"r²SCAN": 0.54, "PBEsol": 0.57, "RPBE": 0.45}}, "activation energy with equilibrium vacancies, eV": {"Pd-rich": {"r²SCAN": 2.68, "PBEsol": 3.01, "RPBE": 2.41, "optB86b-vdW": 2.78}, "Si-rich": {"r²SCAN": 1.64, "PBEsol": 1.86, "RPBE": 1.42, "optB86b-vdW": 1.77}}, "binding energy of the lowest pair, eV": {"r²SCAN": 0.03, "PBEsol": 0.07, "RPBE": 0.02, "optB86b-vdW": 0.1}, "activation energy at a fixed concentration of vacancies, eV": {"r²SCAN": 1.1, "PBEsol": 1.29, "RPBE": 0.96, "optB86b-vdW": 1.15}, "the path's highest hop that moves the guest": {"in which": "the guest moves 3.41 Å", "its top over the lowest pair, eV": {"r²SCAN": 0.69, "PBEsol": 1.06, "RPBE": 0.7, "optB86b-vdW": 0.98}}, "directions": "That barrier is for travel within the (0 0 1) plane or any equivalent. A vacancy that goes further than 5.1 Å from the guest wasn't tried, and might open more directions at that barrier.", "migration barrier in all three dimensions (an upper bound), eV": {"r²SCAN": 1.36, "PBEsol": 1.6, "RPBE": 1.19, "optB86b-vdW": 1.41}}, "rates": {"about": "Each is log₁₀ of a rate in s⁻¹, as ν exp(−E/kT) with that functional's energy. ν is 2.1 THz, the frequency in a sine-shaped well of the limiting hop's r²SCAN height, length and mass. That leaves out the entropy and the number of equivalent hops, which can add two or more decades, and an error of 0.1 eV is 0.75 decades at 400 °C.", "one pair's passages over the highest saddle": {"100 °C": {"r²SCAN": -2.9, "PBEsol": -6.1, "RPBE": -1.0, "optB86b-vdW": -4.6}, "400 °C": {"r²SCAN": 3.9, "PBEsol": 2.1, "RPBE": 4.9, "optB86b-vdW": 2.9}, "800 °C": {"r²SCAN": 7.0, "PBEsol": 5.9, "RPBE": 7.7, "optB86b-vdW": 6.4}}}, "the lowest form, in r²SCAN": {"form": "The guest is on a site of Pd, 0.03 Å from its centre. Empty site: Pd (4.6 Å from the guest).", "guest's nearest atoms' distances, Å": {"Pd": [2.76, 2.77, 2.81, 2.81, 2.83, 2.83, 3.34, 3.35, 3.37, 3.37, 3.46, 3.5], "Si": [2.76, 2.76, 2.77, 2.77, 2.77]}, "guest's Bader charge, e": 0.94, "guest's Bader volume, Å³": 11.3, "guest's moment, μB": 4.05, "relaxation volume, Å³": -5.1, "atoms around the guest (x y z from it, Å)": "Pd 2.14 0.00 1.74; Si 0.68 -1.91 1.87; Si 0.68 1.92 1.86; Si 0.67 -1.92 -1.87; Si 0.67 1.93 -1.87; Si -2.77 0.01 0.05; Pd 2.14 0.00 -1.76; Pd -1.72 1.46 -1.67; Pd -1.73 -1.45 -1.68; Pd -1.74 -1.46 1.68; Pd -1.74 1.47 1.68; Pd -0.47 -3.31 -0.02; Pd 2.54 2.18 -0.01; Pd -0.50 3.34 -0.02; Pd 2.57 -2.19 -0.01; Pd -0.06 0.01 3.46; Pd -0.04 0.01 -3.50"}, "the highest saddle, in r²SCAN": {"on a hop in which": "an atom of Pd moves 3.37 Å", "that atom's nearest atoms' distances, Å": {"Si": [2.36, 2.37], "Pd": [2.73, 2.73, 2.78]}, "guest's nearest atoms' distances, Å": {"Si": [2.67, 2.68, 2.68, 2.79, 2.79], "Pd": [2.76, 2.76, 2.82, 2.82, 2.85, 2.85, 3.09]}, "guest's Bader charge, e": 0.91, "guest's Bader volume, Å³": 11.4, "guest's moment, μB": 3.95, "relaxation volume, Å³": 5.0, "atoms around the guest (x y z from it, Å)": "Si -2.66 0.16 0.00; Si 0.69 1.80 -1.86; Si 0.69 1.80 1.86; Pd 2.14 -0.16 -1.73; Pd 2.14 -0.16 1.73; Si 0.62 -2.00 -1.84; Si 0.62 -2.00 1.84; Pd -1.74 -1.50 1.64; Pd -1.74 -1.50 -1.64; Pd -1.69 1.40 -1.82; Pd -1.69 1.40 1.81; Pd 2.36 2.01 0.00"}, "path": {"about": "Energies here are r²SCAN's with the quicker settings, over form A, which is the lowest with the final ones. These hops can be repeated without end, and each round advances the guest by 3.23 Å along [1 1 0] on average.", "forms": {"A": {"energy, eV": 0.0, "form": "The guest is on a site of Pd, 0.03 Å from its centre. Empty site: Pd (4.6 Å from the guest)."}, "B": {"energy, eV": 0.04, "form": "The guest is on a site of Pd, 0.05 Å from its centre. Empty site: Pd (4.5 Å from the guest)."}, "C": {"energy, eV": 0.07, "form": "The guest is on a site of Pd, 0.11 Å from its centre. Empty site: Pd (3.5 Å from the guest)."}, "D": {"energy, eV": 0.03, "form": "The guest is on a site of Pd, 0.09 Å from its centre. Empty site: Pd (3.4 Å from the guest)."}}, "hops": [{"from": "A", "to": "B", "in which": "an atom of Pd moves 2.64 Å", "top, eV": 1.1}, {"from": "B", "to": "C", "in which": "an atom of Pd moves 3.37 Å", "top, eV": 1.14}, {"from": "C", "to": "D", "in which": "an atom of Pd moves 3.04 Å", "top, eV": 0.88}, {"from": "D", "to": "C", "in which": "the guest moves 3.41 Å", "top, eV": 0.71}, {"from": "C", "to": "B", "in which": "an atom of Pd moves 3.37 Å", "top, eV": 1.14}, {"from": "B", "to": "A", "in which": "an atom of Pd moves 2.64 Å", "top, eV": 1.1}]}, "run_times": ["r²SCAN relaxation of the perfect supercell, in our DFT code (108 atoms): 83 s on 16 vCPUs (AMD EPYC).", "r²SCAN single points at the full cutoff, on the fine mesh with a search for lower electronic states, and on the coarse mesh, in our DFT code, 13 runs (107 to 108 atoms): 27 to 35 s each on one H100.", "single points in PBEsol, RPBE, optB86b-vdW, in our DFT code, 4 runs (107 to 108 atoms): 10 to 193 s each on one H100.", "relaxations of a reference crystal or molecule in each functional, in our DFT code, 8 runs (1 to 9 atoms): 6 to 66 s each on 8 vCPUs (AMD EPYC, AMD EPYC 9755, Intel Xeon).", "a search for forms and paths with the learned potential PET-OMat-S 1.0, which only proposes structures (107 atoms): 692 s on 8 vCPUs (AMD EPYC).", "a stretch of the search for the lowest path, which is many r²SCAN relaxations and elastic bands, in our DFT code (107 atoms): 815 s on one H100.", "a search for single sites' forms with the learned potential PET-OMat-S 1.0, which only proposes structures, 2 runs (107 to 108 atoms): 132 to 696 s each on 4 vCPUs (AMD EPYC, Intel Xeon).", "r²SCAN relaxations of one site, in our DFT code, 2 runs (107 to 108 atoms): 579 to 598 s each on 8 vCPUs (AMD EPYC 9755, Intel Xeon)."]}